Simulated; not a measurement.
{"formula": "YPd2GeSi", "space_group": "I4mm", "property": "surface energy and work function", "of": {"face": "(1 0 3)", "terminations": ["Pd, with Si at 0.35 Å beneath it as cut", "Pd, with Ge at 0.19 Å beneath it as cut"]}, "method": {"name": "r²SCAN on a slab", "program": "dft", "known_error": "In our r²SCAN tests, work functions were 0.2 eV too low on average and up to 0.7 (37 faces of 16 crystals), and five elements' mean surface energies within 21% of measurement; compounds' are untested."}, "notes": ["The surface stress is rough: in our test on one face of a metal, it went from 0.8 to 1.9 N/m with the mesh and the thickness.", "The cut breaks 17.9 Y–Pd (3.23 to 3.31 Å), 6.0 Pd–Pd (2.95 Å), 6.0 Y–Ge (3.17 Å), 6.0 Y–Si (3.20 Å), 3.0 Ge–Si (2.37 Å), 3.0 Pd–Ge (2.53 Å) and 3.0 Pd–Si (2.42 Å) bonds per nm², for the two new faces together.", "The slab's two sides differ, so its energy and stress are their means, and any pair of numbers is in the order of the terminations.", "The slab is bare and stoichiometric. A learned potential (PET-OMat) chose its cut and starting positions, from which r²SCAN relaxed it, with its middle held. A reconstruction may have been missed, and no other thickness was tried."], "values": {"mean_surface_energy_J_per_m2": 1.22, "work_function_eV": [4.16, 4.13], "mean_tensile_surface_stress_averaged_over_directions_N_per_m": 1.2, "outer_atoms_move_out_from_slab_middle_A": [{"Pd": -0.35}, {"Pd": -0.29}]}, "structure": {"cell": {"a": 4.177, "c": 10.056}, "sites": [["Y", "2a", 0, 0, 0], ["Pd", "4b", 0, 0.5, 0.2444], ["Ge", "2a", 0, 0, 0.3863], ["Si", "2a", 0, 0, 0.6222]], "relaxed_in": "r²SCAN", "starting_structure": "a calculated one from the Open Quantum Materials Database", "slab": {"atoms": 30, "thickness_A": 15.7, "surface_cell": {"a": 4.18, "b": 8.3, "gamma": 104.6}}}, "ground_state": {"method": "r²SCAN", "program": "dft", "energy_above_hull_meV_per_atom": 0, "magnetic_order": "none"}, "run_times": {"this_property": ["The learned potential PET-OMat, first guess at the structure, which DFT may not use (5 atoms): 10 s on 4 vCPUs (AMD EPYC).", "The learned potential PET-OMat, screening and relaxations of candidate slabs, 3 runs (at most 112 atoms): from 31 s (1 face) to 3.2 min (12 faces) on 16 vCPUs (AMD EPYC), summing to 4.4 min.", "r²SCAN relaxation in a fixed cell, 5 runs (cell with vacuum): from 16 s (15 atoms, 81 k-points, 4 steps) to 94 s (30 atoms, 45 k-points, 5 steps) on 16 vCPUs, summing to 4.9 min.", "r²SCAN single point, 5 runs: from 34 s (20 atoms, 169 k-points, cell with vacuum) to 91 s (30 atoms, 100 k-points, cell with vacuum) on 16 vCPUs, summing to 4.9 min.", "r²SCAN single point, 4 runs: from 27 s (5 atoms, 13×13×13 k-mesh) to 2.4 min (5 atoms, 2,275 k-points) on 4 vCPUs (Intel Xeon), summing to 5.5 min.", "Together these used 4.2 vCPU-hours.", "These runs were for 5 cuts of its faces together."]}}